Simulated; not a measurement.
{"formula": "Ba2BiTaO6", "space_group": "R-3", "property": "spin–orbit splittings at the band edges", "method": {"name": "r²SCAN with spin–orbit coupling", "program": "dft", "known_error": "In our tests on 11 semiconductors with no atom heavier than tellurium, r²SCAN's split-off energies were typically 5% under the measured ones (in Carrier and Wei, arXiv:cond-mat/0403409), while its gaps are usually too narrow, and its spin splittings have had only one test against measurement (Sakano et al., arXiv:1205.3005)."}, "notes": ["The bands, and so the gap, were made self-consistent with spin–orbit coupling, with no atom moved.", "The crystal has an inversion, which with time reversal keeps every level twofold, so no band's spins are split.", "Coordinates of k are in the reciprocal axes of the conventional cell.", "The remaining notes are on the crystal's structure and ground state.", "With spin–orbit coupling a gap in r²SCAN is usually too narrow, so it needn't be nearer the real one than the gap without."], "values": {"r²SCAN_gap_without_the_coupling_eV": 2.91, "r²SCAN_gap_with_the_coupling_eV": 2.32, "valence_top_at": "zone-boundary point k = (0, 0, 1.5)", "conduction_bottom_at": "zone-boundary point k = (0.5, 0, 0.5)", "valence_spin_splitting_meV": 0, "valence_spin_splitting_coefficient_α_eV_Å": 0, "conduction_spin_splitting_meV": 0, "conduction_spin_splitting_coefficient_α_eV_Å": 0}, "measured": ["Measured on Ba2TaBiO6 (R-3): band gap 3.2 eV (film, 40 nm, optical absorption)."], "structure": {"cell": {"a": 6.094, "c": 14.717}, "sites": [["Ba", "6c", 0, 0, 0.2511], ["Bi", "3a", 0, 0, 0], ["Ta", "3b", 0, 0, 0.5], ["O", "18f", 0.03, 0.4618, 0.2445]], "relaxed_in": "r²SCAN", "starting_structure": "a calculated one from the Materials Project"}, "ground_state": {"method": "r²SCAN", "program": "dft", "energy_above_hull_meV_per_atom": 10, "magnetic_order": "none"}, "notes_on_the_results": {"notes": ["Without the coupling, the conduction edge at the zone-boundary point k = (0.5, 0, 0.5) has three levels within 939 meV. With it, the second pair of levels there lies 1.06 eV higher than the first, and the third 1.53 eV higher. The closest fit to one threefold level has a split-off energy of 1.12 eV. That doesn't count as a value, since levels so far apart may be unrelated, and fit by chance.", "Without the coupling, the valence edge isn't a threefold level that lies clear of the other bands, so it gets no split-off energy.", "The remaining notes are on the crystal's structure and ground state.", "Without spin–orbit coupling, a wide gap in r²SCAN of an oxide of Bi is typically within about 10% of the measured edge of absorption."]}, "run_times": {"this_property": ["r²SCAN+SOC single point with band energies (10 atoms, 4×4×4 k-mesh, with a search for the band edges over many further k-points): 8 s on 16 vCPUs (AMD EPYC)."]}}